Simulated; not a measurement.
{"formula": "Rb3WI2F6", "space_group": "C2/m", "property": "band gap", "method": {"name": "HSE06, without phonons or spin–orbit coupling", "program": "dft", "known_error": "In our one test on a magnet of a 4d or 5d metal HSE06's gap was about 2 eV wider than the measured one, and in 44 magnetic insulators of 3d metals it missed by 0.7 eV on average."}, "notes": ["The least direct gap is taken within one spin.", "Spin–orbit coupling, which is left out, may narrow this gap.", "In our tests on 207 iodides, it took 0.2 eV off the gap in the median, and up to 0.5.", "An atomic sphere holds only a third to three quarters of a 4d or 5d ion's spin.", "Coordinates of k are in the reciprocal axes of the conventional cell.", "The remaining notes are on the crystal's structure and ground state.", "The gap in r²SCAN+U may be too narrow, but a U on Mo or W can also open a gap in a crystal that is really a metal.", "The magnetic orders were compared without spin–orbit coupling, which is strong on W, and can change which is lowest.", "r²SCAN+U can choose the wrong magnetic order, or give one to a crystal that really has none.", "A U can give moments to a compound with one d electron that really has none, as it does the metal SrVO₃, and VO₂, whose ions really pair."], "caution": "The crystal's structure or ground state is in some doubt; see the notes after the results.", "values": {"band_gap_eV": 2.18, "gap_type": "indirect, but nearly direct", "valence_top_at": "zone-boundary point k = (1, 0, 0)", "conduction_bottom_at": "Γ", "least_direct_gap_eV": 2.19, "least_direct_gap_at": "Γ", "band_gap_with_spin_orbit_eV": null, "sizes_of_the_largest_moments_within_atomic_spheres_μB": {"W": 0.44}}, "structure": {"cell": {"a": 17.261, "b": 8.078, "c": 5.634, "beta": 90.81}, "sites": [["Rb", "2a", 0, 0, 0], ["Rb", "4f", 0.25, 0.25, 0.5], ["W", "2d", 0, 0.5, 0.5], ["I", "4i", 0.1991, 0, 0.9971], ["F", "4i", 0.3878, 0, 0.4983], ["F", "8j", -0.0017, 0.3273, 0.7268]], "relaxed_in": "r²SCAN+U (U = 3 eV on W)", "starting_structure": "a calculated one from the Alexandria database"}, "ground_state": {"method": "r²SCAN+U", "program": "dft", "energy_above_hull_meV_per_atom": 76, "band_gap_eV": 1.91, "band_gap_with_spin_orbit_eV": 1.61, "magnetic_order": "ferromagnetic", "kind_of_order_is_decided_in_this_method": false}, "notes_on_the_results": {"notes": ["Both edges belong to the majority spin.", "HSE06 with spin–orbit coupling isn't set up here for magnets. The change that the coupling makes in r²SCAN+U would leave a gap of 1.88 eV, but what it does to this partly filled shell there needn't hold in HSE06.", "The remaining notes are on the crystal's structure and ground state.", "The magnetic order is undecided, since the lowest states are too close to rank with confidence."]}, "run_times": {"this_property": ["HSE06 single point with band energies, 2 runs (12 atoms, 24 k-points, bands at 2 k-points, spin-polarised): 47 to 48 s each on 16 vCPUs (Intel Xeon).", "PBEsol+U single point, 2 runs (12 atoms, 9 k-points, spin-polarised): 6 to 9 s each on 4 vCPUs (Intel Xeon).", "PBEsol+U search for the lowest filling of the orbitals (12 atoms, 9 k-points, spin-polarised, light settings): 86 s on 4 vCPUs (Intel Xeon).", "Together these used 32 vCPU-minutes."]}}